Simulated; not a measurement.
{"formula": "Cu3(PO4)2", "space_group": "P2_1/c", "property": "a calculation that gave no result", "of": {"calculation": "magnetocrystalline anisotropy", "settings": {"functional": "r2SCAN", "self-consistent": false}}, "method": {"name": "magnetocrystalline anisotropy, for the crystal as relaxed in r²SCAN+U (U = 3 eV on Cu)", "program": "dft"}, "notes": ["The remaining notes are on the crystal's structure and ground state.", "In our tests on ten oxides and oxychlorides of divalent Cu, the gap in r²SCAN with a U missed measured ones by 0.4 eV on average, and was from 1.0 too narrow to 0.4 too wide.", "r²SCAN+U can choose the wrong magnetic order, or give one to a crystal that really has none."], "caution": "The crystal's structure or ground state is in some doubt; see the notes after the results.", "structure": {"cell": {"a": 5.244, "b": 11.342, "c": 4.952, "beta": 111.72}, "sites": [["Cu", "2a", 0, 0, 0], ["Cu", "4e", 0.3691, 0.1577, 0.7397], ["P", "4e", 0.2439, 0.6166, 0.1123], ["O", "4e", 0.0142, 0.1847, 0.4228], ["O", "4e", 0.2394, -0.0001, 0.7816], ["O", "4e", 0.2792, 0.5841, 0.8245], ["O", "4e", 0.5052, 0.6836, 0.3093]], "relaxed_in": "r²SCAN+U (U = 3 eV on Cu)", "starting_structure": "a guess, made by putting other elements into another crystal's structure, and relaxing or resizing it with learned potentials"}, "ground_state": {"method": "r²SCAN+U", "program": "dft", "energy_above_hull_meV_per_atom": 6, "magnetic_order": "antiferromagnetic", "kind_of_order_is_decided_in_this_method": false}, "notes_on_the_results": {"notes": ["The anisotropy is not settled, since second variation couldn't be solved, and self-consistent runs alone aren't made for an order of so low a symmetry. The finest k-mesh has 40 points, with a smearing of 0.05 eV.", "The remaining notes are on the crystal's structure and ground state.", "The crystal lies 6 meV per atom above another structure of this formula, one from the Materials Project in space group P-1.", "The magnetic order is undecided, since the lowest states are too close to rank with confidence.", "The gap depends on the order: in r²SCAN+U and on the same k-points, another state, with a net moment of 1.0 μB per formula unit, has a gap that is 0.16 eV narrower."]}, "run_times": {"this_calculation": ["r²SCAN single point with force-theorem magnetic anisotropy, stopped by an error (26 atoms, 40 k-points, spin-polarised): 50 s on 16 vCPUs (AMD EPYC).", "r²SCAN single point (26 atoms, 40 k-points, spin-polarised): 29 s on 16 vCPUs (AMD EPYC).", "pymatgen, Ewald sums of magnetic dipoles: 1 s on 4 vCPUs (AMD EPYC).", "Together these used 21 vCPU-minutes."]}}